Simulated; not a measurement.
{"material": "amorphous SiO₂/largely crystalline HfO₂ with an oxide layer of 75% Ta and 25% Ca", "family": "dipole layers between amorphous silica and largely crystalline hafnia", "design": {"dopant": "Ca", "codopant": "Ta", "share": 75}, "added_cations_1e14_per_cm2": {"Ca": 1.81, "Ta": 5.44}, "method": "Learned potentials made this structure. NEP89 quenched the two films, and PET-MAD relaxed them, and then, with every mass set to 25 u, melted the middle of the stack at 5000 K, held it at 3200 K for 4.5 ps, cooled it to 1400 K in 9 ps and then to 100 K, and relaxed it. r²SCAN at 500 eV (PAW, Γ point, dipole correction) then relaxed it for up to 12 steps, towards 0.12 eV/Å. Atoms tagged 0 stayed where the potentials put them, and those tagged 2 moved as one body. The undoped stacks' and crystalline oxides' values were calculated beforehand in the DFT code, with the same PAW files. A threshold shift is the vacuum step of a blank, which is the same stack with a layer of HfO₂, less this stack's.", "check_against_measurements": "This method missed its check: for six elements, differences between mean shifts were 0.32 V off, where 0.25 was allowed and predicting no change gives 0.44. That supports a large change's direction, and not its size. The other quantities are unchecked. No measured shift was compared for Ca.", "limits": "There is no silicon channel, gate metal or fixed charge, and the layer was put at the interface by hand. The potentials have no explicit long-range electrostatics. PET-MAD's energies favour large dipoles more than r²SCAN's do, so it probably exaggerates differences between layers. The slab's free faces can set its gap. The melt's height is fixed by an assumed volume for each oxide, which the added thickness mostly repeats.", "note": "This is one small glass. Its step scatters from glass to glass by 0.6 to 1.2 V, depending on the layer, so only the mean of many is a prediction. A state's shares are as the DFT code divides it among the atoms, and another division would give other shares.", "zero_of_the_shifts": "The blank only adds HfO₂ to HfO₂, which should shift nothing, yet its vacuum step lies 0.26 ± 0.05 V from that of the stack with no layer, for an unknown cause. So the zero of these shifts is unsure by about that much, and those from the blank were mostly more negative than the measured ones.", "threshold_shift_of_all_cells_V": {"mean": -0.268, "standard_error": 0.07, "cells": 128, "mean_from_the_stack_with_no_layer": -0.003}, "r2SCAN": {"vacuum_step_hafnia_less_silica_eV": -1.421, "slab_gap_eV": 4.114, "highest_filled_state_shares": {"O": 0.96, "Si": 0.0, "Hf": 0.04, "Ca": 0.0, "Ta": 0.0}, "lowest_empty_state_shares": {"O": 0.37, "Si": 0.01, "Hf": 0.14, "Ca": 0.01, "Ta": 0.47}, "threshold_shift_V": -0.172, "largest_force_left_eV_per_angstrom": 0.329, "dopants": {"Ca": {"effective_coordination_number": 5.48, "oxygen_bond_angstrom": 2.39, "share_of_its_oxygens_on_Si": 0.0, "share_of_its_oxygens_on_Hf": 0.83}, "Ta": {"effective_coordination_number": 4.88, "oxygen_bond_angstrom": 1.932, "share_of_its_oxygens_on_Si": 0.19, "share_of_its_oxygens_on_Hf": 0.67}}, "Si_O_Si_bridges": 45, "oxygens_on_one_Si": 6, "O_O_bonds": 0}, "structure_from_the_learned_potentials": {"cell_angstrom": [10.5, 10.5, 29.0], "elements": "O O O Si O Si O Si O O O Si Si O Si O Si O O Si O O O Si Si O O O Si Si O Si O Si O Si O Si O Si O O Si O Si O O O O Si O O O O O O O O O O Si O Si O Si O O O O O Si O O O O O Hf O Hf Hf Hf Hf O O O O Hf O O Hf O O Hf O O Hf O O Hf O O O Hf O O O O Hf O Hf Hf O O O Hf O Hf O Hf O Hf O O Hf O O O O O O O O O O Hf Hf O Hf O Hf O O Hf O O O O O O Ca O O O O O Ta Ta O O Ca Ta O O O O Ta Ta O Ta", "tags": "0001011001011100000101101101110001101010100110110100101011000011010100011111211122112121222222122211211121212212221112121112222121121121221221121111111111111111111111111", "positions_angstrom": [[5.747, 2.725, 7.42], [1.735, 3.892, 5.452], [0.318, 4.396, 7.598], [6.261, 3.007, 8.936], [6.294, 5.914, 7.281], [4.662, 4.365, 11.309], [1.17, 3.447, 9.84], [0.259, 4.372, 5.971], [9.318, 0.576, 5.19], [8.335, 5.378, 12.033], [5.131, 6.697, 5.185], [2.096, 5.691, 12.59], [0.725, 4.856, 9.087], [9.631, 3.168, 11.482], [8.843, 1.992, 5.85], [10.344, 5.91, 5.568], [7.461, 5.685, 8.383], [9.013, 8.357, 5.83], [1.593, 8.544, 7.554], [8.169, 8.837, 12.084], [6.5, 4.325, 5.23], [5.743, 9.382, 9.555], [0.666, 9.541, 12.559], [5.953, 2.95, 5.832], [1.82, 7.815, 8.999], [5.693, 5.536, 11.702], [3.918, 0.04, 8.417], [10.055, 5.393, 10.094], [9.77, 4.779, 11.587], [4.37, 9.006, 8.761], [9.634, 3.344, 5.36], [9.035, 6.769, 6.032], [1.346, 0.962, 8.223], [0.303, 2.33, 10.717], [4.926, 3.142, 12.334], [6.416, 5.857, 5.651], [0.727, 8.494, 9.978], [2.049, 9.017, 6.072], [8.488, 9.448, 13.533], [10.226, 0.905, 8.253], [7.232, 6.447, 9.783], [4.352, 7.884, 7.524], [3.193, 3.701, 6.18], [1.702, 6.178, 8.937], [7.098, 6.25, 11.395], [0.735, 9.336, 5.214], [3.238, 8.283, 9.675], [5.092, 3.774, 9.825], [9.304, 1.963, 7.419], [6.394, 0.131, 10.442], [8.743, 6.346, 7.605], [9.842, 10.011, 7.527], [4.792, 0.119, 16.952], [4.4, 3.028, 5.267], [9.502, 7.902, 11.744], [3.531, 5.275, 6.661], [6.624, 1.548, 9.608], [3.143, 4.954, 11.529], [7.236, 1.981, 5.515], [2.794, 10.474, 6.179], [9.833, 9.723, 5.926], [7.792, 6.409, 5.077], [0.575, 8.252, 11.557], [7.796, 9.987, 10.989], [3.943, 6.858, 6.287], [9.99, 1.238, 9.817], [7.516, 4.09, 8.7], [5.988, 1.256, 14.693], [2.828, 7.73, 5.474], [3.059, 2.506, 7.302], [2.815, 0.906, 7.532], [7.01, 7.701, 12.099], [2.138, 7.306, 20.136], [2.568, 7.258, 16.355], [6.124, 8.374, 16.2], [1.61, 4.458, 16.122], [0.452, 5.541, 23.493], [9.132, 5.449, 20.007], [7.468, 1.285, 19.788], [0.178, 6.964, 19.655], [2.202, 8.206, 22.388], [7.45, 5.542, 23.493], [2.82, 5.669, 14.043], [5.765, 3.137, 16.58], [7.452, 6.794, 21.909], [9.44, 3.631, 16.355], [9.201, 8.205, 22.391], [7.585, 0.047, 17.993], [7.449, 4.07, 22.105], [5.698, 2.954, 22.395], [0.45, 9.32, 22.105], [9.199, 4.394, 23.92], [7.452, 0.289, 23.499], [7.449, 1.543, 21.917], [9.201, 2.735, 20.277], [0.451, 0.288, 23.499], [5.705, 9.642, 23.92], [2.201, 4.392, 23.923], [0.868, 2.53, 16.399], [2.196, 0.312, 19.331], [7.453, 9.323, 22.102], [5.762, 7.99, 20.233], [9.159, 4.017, 18.607], [7.245, 5.25, 17.984], [5.696, 1.586, 23.871], [9.113, 8.989, 16.31], [2.199, 6.834, 23.861], [0.616, 1.555, 19.801], [5.7, 6.837, 23.863], [3.949, 5.542, 23.491], [5.833, 9.252, 18.135], [3.947, 4.068, 22.103], [9.199, 9.64, 23.923], [9.202, 1.584, 23.871], [5.581, 3.955, 18.545], [0.447, 3.029, 18.414], [10.029, 8.748, 14.606], [2.198, 1.582, 23.874], [10.187, 5.549, 15.946], [5.698, 4.396, 23.917], [4.049, 6.812, 19.637], [5.719, 2.728, 20.242], [5.643, 5.453, 19.972], [2.198, 2.951, 22.398], [0.45, 6.793, 21.908], [3.951, 6.794, 21.908], [2.203, 9.64, 23.918], [4.069, 2.539, 18.226], [9.203, 6.835, 23.865], [9.079, 7.991, 20.265], [5.201, 5.836, 15.782], [0.45, 1.542, 21.916], [2.261, 2.65, 20.378], [5.621, 0.233, 19.649], [9.199, 2.954, 22.397], [3.848, 1.359, 19.835], [3.948, 1.543, 21.916], [5.703, 8.206, 22.389], [2.47, 1.412, 16.622], [3.953, 0.289, 23.498], [3.955, 9.322, 22.104], [9.377, 0.263, 19.768], [7.378, 6.577, 19.843], [0.451, 4.068, 22.106], [3.934, 5.368, 18.024], [7.536, 2.732, 18.384], [7.323, 7.729, 18.178], [0.592, 4.986, 12.555], [0.368, 8.6, 18.396], [2.394, 9.506, 17.238], [5.519, 0.512, 11.764], [0.596, 1.924, 14.485], [1.703, 7.19, 12.042], [1.237, 1.579, 11.81], [4.082, 8.311, 18.337], [1.459, 0.585, 13.471], [9.464, 9.814, 17.983], [1.11, 9.888, 15.006], [10.345, 0.773, 17.28], [7.671, 1.922, 16.203], [6.767, 6.681, 16.481], [8.278, 6.24, 15.518], [3.75, 2.496, 14.64], [10.305, 5.872, 17.869], [0.216, 6.94, 14.674], [4.373, 1.839, 16.333], [3.253, 5.694, 15.982], [3.3, 0.33, 13.371], [4.828, 1.524, 13.282]]}, "structure_after_r2SCAN": {"cell_angstrom": [10.5, 10.5, 29.0], "elements": "O O O Si O Si O Si O O O Si Si O Si O Si O O Si O O O Si Si O O O Si Si O Si O Si O Si O Si O Si O O Si O Si O O O O Si O O O O O O O O O O Si O Si O Si O O O O O Si O O O O O Hf O Hf Hf Hf Hf O O O O Hf O O Hf O O Hf O O Hf O O Hf O O O Hf O O O O Hf O Hf Hf O O O Hf O Hf O Hf O Hf O O Hf O O O O O O O O O O Hf Hf O Hf O Hf O O Hf O O O O O O Ca O O O O O Ta Ta O O Ca Ta O O O O Ta Ta O Ta", "tags": "0001011001011100000101101101110001101010100110110100101011000011010100011111211122112121222222122211211121212212221112121112222121121121221221121111111111111111111111111", "positions_angstrom": [[5.747, 2.725, 7.42], [1.735, 3.892, 5.452], [0.318, 4.396, 7.598], [6.264, 3.022, 8.921], [6.294, 5.914, 7.281], [4.556, 4.33, 11.27], [1.111, 3.519, 9.841], [0.259, 4.372, 5.971], [9.318, 0.576, 5.19], [8.277, 5.418, 12.037], [5.131, 6.697, 5.185], [2.011, 5.776, 12.445], [0.665, 4.91, 9.075], [9.529, 3.219, 11.418], [8.843, 1.992, 5.85], [10.344, 5.91, 5.568], [7.461, 5.685, 8.383], [9.013, 8.357, 5.83], [1.593, 8.544, 7.554], [8.117, 8.843, 11.904], [6.5, 4.325, 5.23], [5.771, 9.361, 9.436], [0.564, 9.687, 12.526], [5.953, 2.95, 5.832], [1.794, 7.869, 9.022], [5.667, 5.403, 11.766], [3.918, 0.04, 8.417], [9.928, 5.426, 10.008], [9.684, 4.829, 11.511], [4.356, 8.999, 8.737], [9.634, 3.344, 5.36], [9.035, 6.769, 6.032], [1.346, 0.962, 8.223], [0.235, 2.398, 10.69], [4.55, 3.01, 12.22], [6.416, 5.857, 5.651], [0.718, 8.631, 9.954], [2.049, 9.017, 6.072], [8.304, 9.628, 13.283], [10.226, 0.905, 8.253], [7.142, 6.408, 9.781], [4.352, 7.884, 7.524], [3.193, 3.701, 6.18], [1.631, 6.236, 8.97], [7.005, 6.225, 11.392], [0.735, 9.336, 5.214], [3.236, 8.291, 9.671], [5.086, 3.762, 9.808], [9.304, 1.963, 7.419], [6.476, 0.098, 10.262], [8.743, 6.346, 7.605], [9.842, 10.011, 7.527], [4.119, 0.264, 16.806], [4.4, 3.028, 5.267], [9.478, 7.941, 11.685], [3.531, 5.275, 6.661], [6.665, 1.549, 9.519], [3.089, 5.055, 11.406], [7.236, 1.981, 5.515], [2.794, 10.474, 6.179], [9.833, 9.723, 5.926], [7.792, 6.409, 5.077], [0.533, 8.393, 11.535], [7.875, 9.91, 10.701], [3.943, 6.858, 6.287], [9.975, 1.261, 9.806], [7.516, 4.09, 8.7], [5.408, 1.264, 14.594], [2.828, 7.73, 5.474], [3.059, 2.506, 7.302], [2.815, 0.906, 7.532], [6.936, 7.721, 11.995], [1.608, 7.519, 19.796], [1.963, 7.396, 16.164], [5.691, 8.693, 15.943], [1.071, 4.66, 15.818], [-0.096, 5.756, 23.156], [8.597, 5.669, 19.703], [6.905, 1.546, 19.464], [-0.352, 7.158, 19.343], [1.655, 8.42, 22.052], [6.903, 5.757, 23.156], [2.656, 5.724, 13.918], [5.054, 3.374, 16.117], [6.904, 7.009, 21.573], [8.89, 3.856, 16.026], [8.653, 8.42, 22.055], [7.038, 0.293, 17.707], [6.901, 4.285, 21.769], [5.15, 3.169, 22.058], [-0.098, 9.535, 21.769], [8.652, 4.609, 23.584], [6.904, 0.504, 23.162], [6.901, 1.758, 21.581], [8.606, 2.967, 19.916], [-0.097, 0.503, 23.163], [5.158, 9.857, 23.584], [1.653, 4.607, 23.586], [0.282, 2.763, 16.133], [1.661, 0.484, 19.084], [6.906, 9.538, 21.765], [5.25, 8.201, 19.893], [8.598, 4.265, 18.271], [6.744, 5.518, 17.668], [5.148, 1.801, 23.535], [8.762, 9.454, 15.994], [1.651, 7.049, 23.524], [0.051, 1.78, 19.422], [5.153, 7.052, 23.526], [3.402, 5.756, 23.154], [5.336, 9.454, 17.917], [3.4, 4.283, 21.766], [8.651, 9.856, 23.587], [8.655, 1.799, 23.535], [5.064, 4.162, 18.199], [-0.098, 3.353, 18.132], [9.86, 9.081, 14.4], [1.65, 1.797, 23.537], [9.692, 5.788, 15.624], [5.15, 4.611, 23.58], [3.511, 6.976, 19.344], [5.224, 2.972, 19.922], [5.127, 5.655, 19.622], [1.651, 3.166, 22.061], [-0.097, 7.008, 21.571], [3.403, 7.009, 21.571], [1.656, 9.854, 23.582], [3.672, 2.676, 17.944], [8.655, 7.05, 23.528], [8.547, 8.22, 19.926], [4.715, 6.145, 15.713], [-0.097, 1.756, 21.579], [1.712, 2.86, 20.022], [5.084, 0.44, 19.391], [8.651, 3.169, 22.06], [3.287, 1.546, 19.528], [3.4, 1.758, 21.579], [5.156, 8.42, 22.052], [1.936, 1.806, 16.487], [3.405, 0.504, 23.162], [3.408, 9.536, 21.768], [8.79, 0.485, 19.546], [6.863, 6.798, 19.522], [-0.097, 4.284, 21.769], [3.304, 5.472, 17.81], [6.945, 2.978, 17.987], [6.927, 8.014, 17.887], [0.516, 5.069, 12.436], [-0.168, 8.784, 18.122], [1.869, 9.627, 17.105], [5.668, 0.446, 11.637], [0.112, 1.947, 14.302], [1.65, 7.293, 11.962], [1.208, 1.719, 11.775], [3.627, 8.404, 17.998], [1.439, 0.802, 13.455], [8.909, 10.004, 17.798], [1.056, 10.066, 14.934], [9.93, 1.009, 17.288], [7.085, 2.236, 15.824], [6.329, 6.989, 16.198], [7.811, 6.506, 15.2], [2.958, 1.97, 14.204], [9.749, 6.103, 17.545], [-0.181, 7.221, 14.462], [3.799, 1.918, 16.034], [2.753, 5.869, 15.874], [3.163, 0.032, 12.76], [4.552, 1.259, 12.945]]}, "run_times": ["melt and quench of 2 cells with the learned potential PET-MAD, 64 runs (169 atoms): 2,121 to 4,996 s each on 4 vCPUs (AMD EPYC, Intel Xeon).", "r²SCAN relaxation, 128 runs (169 atoms): 104 to 1,045 s each on 16 vCPUs (AMD EPYC, Intel Xeon).", "HSE06 single point, 4 runs (169 atoms): 406 to 755 s each on 16 vCPUs (AMD EPYC)."]}